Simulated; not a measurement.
{"formula": "Sn3GeTe4", "space_group": "R3m", "property": "dielectric response", "method": {"name": "r²SCAN perturbation theory for the field, and r²SCAN+rVV10 finite displacements for the vibrations, at 0 K", "program": "dft", "known_error": "In our tests against measurements, in r²SCAN, electronic permittivities were typically 5% off (81 crystals)."}, "notes": ["The remaining notes are on the crystal's structure and ground state.", "The ground state's two gaps alone don't show whether spin–orbit coupling has inverted the bands.", "With spin–orbit coupling a gap in r²SCAN+rVV10 is usually too narrow, unless the bands are inverted, so it needn't be nearer the real one than the gap without."], "caution": "Some of these results are doubtful; see the notes after them.", "values": {"static_permittivity": null, "electronic_permittivity": null, "ionic_permittivity": null, "refractive_index": null, "principal_refractive_indices": null, "birefringence": null, "reflectance_below_the_gap": null, "electronic_polarisability_Å3_per_formula_unit": null, "static_permittivity_tensor": null, "electronic_permittivity_tensor": null, "born_charges_e": null, "infrared_active_frequencies_cm-1": null, "permittivity_that_each_adds": null, "other_optical_frequencies_cm-1": null, "highest_polar_longitudinal_frequency_cm-1": null}, "structure": {"cell": {"a": 8.819, "c": 11.111}, "sites": [["Sn", "9b", 0.1669, 0.8331, 0], ["Ge", "3a", 0, 0, 0.6442], ["Te", "3a", 0, 0, 0.1822], ["Te", "9b", 0.1613, 0.8387, 0.518]], "relaxed_in": "r²SCAN+rVV10", "starting_structure": "an ordered model of a disordered alloy, made by putting other elements into a structure from the Materials Project or the Crystallography Open Database and relaxing it with the learned potential PET-OMat"}, "ground_state": {"method": "r²SCAN+rVV10", "program": "dft", "energy_above_hull_meV_per_atom": 19, "magnetic_order": "none"}, "notes_on_the_results": {"notes": ["The numbers that follow are only as calculated, and are too unsure to count as results. In r²SCAN+rVV10 the least direct gap is only 0.24 eV, which is too small for us to rely on the response to a field.", "Electronic permittivity ε∞, with the ions held: 40.42 in the plane of a and b and 37.40 along c, with a mean of 39.41. Well below the gap and above the vibrations, the mean gives a refractive index of 6.278, and the birefringence is 0.242, with the lower index for a field along c. The least direct gap is only 0.24 eV in r²SCAN, whose gaps are usually too narrow, so the electronic permittivity and the figures that follow from it may be too large. In our tests r²SCAN's ε∞ was 7% above measurement in GaAs, but 29% in Cu₂O, whose band edge has d states.", "Born charges in e, as means over directions: Sn +6.45 (principal values +5.70, +6.50 and +7.16), Ge +3.37 (principal values +1.39, +4.36 and +4.36), Te1 −6.36, Te2 −5.46 (principal values −6.61, −6.11 and −3.65). For a shift and a field along c they are +5.88, +1.39, −6.09 and −4.31.", "Static permittivity, with the ions free and the cell held: 198 in the plane of a and b and 93.0 along c, with a mean of 163. Of the 123 that the ions add to the mean permittivity, 51.0 comes from the vibration at 50 cm⁻¹ (kinetic energy 69% Sn and 30% Te), 29.6 from that at 66 cm⁻¹ (72% Te and 19% Sn) and 11.9 from that at 43 cm⁻¹ (49% Sn and 41% Te). The lowest vibration that adds 0.1 or more is at 41 cm⁻¹ (70% Sn and 30% Te), and adds 7.33. The polar vibrations' mean frequency, weighted by what each adds and taken over inverse squares, is 54 cm⁻¹.", "Optical vibrations at Γ, without the longitudinal shift, in cm⁻¹: 35, 41* (×2), 43* (×2), 47*, 50* (×2), 60*, 66* (×2), 78, 81*, 84* (×2), 91*, 96* (×2), 105* (×2), 136*. Those marked * are infrared-active. The lowest optical vibration's kinetic energy is 82% Sn and 18% Te, and the highest one's 71% Ge and 28% Te. With the field that a long polar wave brings, the highest frequency in any direction is 143 cm⁻¹, and that vibration's kinetic energy is 54% Ge, 35% Te and 11% Sn.", "Spin–orbit coupling more than halves the gap in r²SCAN+rVV10, so these values, which leave it out, may be far off.", "The remaining notes are on the crystal's structure and ground state.", "In r²SCAN+rVV10, a gap as narrow as this crystal's is often half the real one, or less."]}, "run_times": {"this_property": ["r²SCAN+rVV10 finite-difference Γ-point phonons with their ground state (8 atoms, 175 k-points): 59 s on 16 vCPUs (AMD EPYC).", "r²SCAN DFPT permittivity and Born charges with their ground state (8 atoms, 175 k-points, 275-point k-mesh for the density and further k-points of its own for the field's response): 3.4 min on 16 vCPUs (AMD EPYC).", "Together these used 70 vCPU-minutes."]}}